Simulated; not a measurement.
{"formula": "La2NiO4", "space_group": "Cmce", "property": "a calculation that gave no result", "of": {"calculation": "a search for hops in a learned potential", "settings": {"ion": "O", "by": "interstitial"}}, "method": {"name": "a search for hops in a learned potential, for the crystal as relaxed in r²SCAN+U (U = 2.4 eV on Ni)", "program": "UPET 0.3.1, and the DFT code"}, "notes": ["The remaining notes are on the crystal's structure and ground state.", "In our tests on oxides of divalent Mn or Ni, the gap in r²SCAN with a U was mostly too narrow, by up to 1.8 eV.", "r²SCAN+U can choose the wrong magnetic order, or give one to a crystal that really has none."], "structure": {"cell": {"a": 5.475, "b": 12.444, "c": 5.609}, "sites": [["La", "8f", 0, 0.1366, 0.4874], ["Ni", "4a", 0, 0, 0], ["O", "8e", 0.25, 0.4865, 0.25], ["O", "8f", 0, 0.1778, 0.0527]], "relaxed_in": "r²SCAN+U (U = 2.4 eV on Ni)", "starting_structure": "a measured one from the Crystallography Open Database"}, "ground_state": {"method": "r²SCAN+U", "program": "dft", "energy_above_hull_meV_per_atom": 10, "magnetic_order": "antiferromagnetic"}, "notes_on_the_results": {"notes": ["No barrier is given for interstitial O, since the search in the learned potential failed to reach the saddle of a hop that may decide the barrier. So DFT had no sound path to calculate. The search ran in the learned potential PET-OMat, in a supercell of 84 atoms that repeats every 11.2 Å, with the crystal's lattice held. The interstitial and its saddles were then relaxed again in a cell of 252 atoms (12.4 Å), whose energies are given. The potential has no notion of charge. The interstitial is at (0.25, 0.25, 0.25), with 4 La at 2.35 Å and 5 O at 2.63 to 2.92 Å. Energies are counted from the interstitial's lowest form. The lowest hops are one in which 2 atoms move together, by 2.34 and 2.00 Å, with its saddle at 0.38 eV; one in which 2 atoms move together, by 3.32 and 2.90 Å, at 1.64 eV; one of 2.80 Å along c, at 2.10 eV (1.67 in the smaller cell); one of 2.74 Å along a, at 2.14 eV (1.70 in the smaller cell); one in which 2 atoms move together, by 2.00 and 2.00 Å, at 2.41 eV (1.58 in the smaller cell). Of 28 candidate hops, 6 were followed to a saddle, and 1 of those proved to be several hops in a row. As the potential relaxes them, without DFT, the hops that it followed to a saddle cross the crystal in the ac plane at 0.38 eV, which is at best an upper limit. That figure doesn't count as a value. Halfway along, and roughly relaxed by the potential in the smaller cell, one hop whose saddle wasn't reached lies at 3.01 eV. The search broke down there, so that is no result. Its band had its highest image at 29.75 eV when given up, which is no result either. Every barrier, place, length and energy here, but the perfect crystal's, comes from structures that the learned potential relaxed and DFT didn't. Fixed settings of the search for hops, unless a run says otherwise: BFGS relaxes the defect's forms to 0.015 eV/Å or for 150 steps, whichever comes first. Each hop is first relaxed halfway along, in up to 5 of the roomiest ways past the atoms in between. Only hops that may bear on a barrier, and a few more, get a band, by one of those ways. Another way gets one only if its middle lies below that band's top, so a lower way can be missed. A band starts with 5 to 9 images between its ends, and has springs of 1 eV/Å² and the improved tangent. FIRE moves it to 0.3 eV/Å or for 25 steps, and then, with its top image climbing and looser limits for the others, to 0.04 eV/Å or for 80 steps. A band that passes a resting place is split there. A top image that hasn't settled is then moved on its own, by BFGS. A hop is given up if its ends relax to other places, if over 0.12 eV/Å is left on its top image, or if an atom jumps over 2.2 Å between images. In a larger cell BFGS relaxes each form and saddle to 0.01 eV/Å or for 110 steps, with a saddle kept from moving along its band. Any band still running 120 minutes into the search is stopped, and so is any relaxation at 180 minutes. Within one search, any second potential only recalculates the energies, with no atom moved, and its figures aren't given here."]}, "run_times": {"this_calculation": ["The learned potential PET-OMat, relaxations and nudged elastic bands for an interstitial's hops, then single points of the smaller cell in MACE-MPA-0 (85 atoms, at least 6 paths, minima and saddles relaxed again with 253 atoms): 40 min on 16 vCPUs (AMD EPYC)."]}}